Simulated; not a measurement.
{"formula": "Ag2Al2TeS3", "space_group": "C2", "property": "point defect", "of": {"defect": "Ni on Al's site"}, "method": {"name": "HSE06 supercell at one k-point, with the atoms held where r²SCAN left them after a search in PBEsol, and corrected for its size", "program": "VASP 6.6.1, with our DFT code for the band gap and the permittivities, and pydefect 0.10.1 for the correction", "known_error": "Twelve levels of V to Ni in five semiconductors, none an oxide or halide, lay 0.2 eV too near the valence band on average and up to 0.75."}, "notes": ["Charges from +3 to −3 were calculated, in a supercell of 48 atoms whose images lie 10.7 Å apart. There, at one mean-value k-point, away from Γ, VASP relaxed 34 defect structures with PBEsol, and then, with r²SCAN, the best at each charge that the defect held. A relaxation stops, often at its first step in the second functional, once it is predicted to gain under 4 meV more in the first or 8 meV in the second, and that gain is counted. One that runs out of steps may have up to 50 meV left. The size correction (after Kumagai and Oba) uses a static permittivity of 8.0 to 8.7 by axis.", "Where Ni has a partly filled d or f shell, its levels are less sure, since its structures and spins come from semilocal functionals, and a hybrid too can misplace such a shell.", "Only the nearest neighbours are listed, so longer bonds may be left out.", "The remaining notes are on the crystal's structure and ground state.", "r²SCAN puts Cu's and Ag's filled d levels too high, so such a compound's gap is typically 0.6 to 1.1 eV too narrow, and can close."], "caution": "Some of these results are doubtful; see the notes after them.", "values": {"host_band_gap_eV": 2.6, "stable_charges": [1, 0, -1], "transition_levels": [{"charges": "+1/0", "above_valence_band_eV": 0.01, "below_conduction_band_eV": 2.59}, {"charges": "0/-1", "above_valence_band_eV": 0.51, "below_conduction_band_eV": 2.09}]}, "structure": {"cell": {"a": 12.043, "b": 5.796, "c": 6.028, "beta": 117.45}, "sites": [["Ag", "4c", 0.1412, 0, 0.8708], ["Al", "4c", 0.1313, 0.544, 0.3967], ["Te", "2a", 0, 0.3008, 0], ["S", "2b", 0, 0.7446, 0.5], ["S", "4c", 0.2496, 0.2874, 0.6989]], "relaxed_in": "r²SCAN", "starting_structure": "a calculated one from the Open Quantum Materials Database"}, "ground_state": {"method": "r²SCAN", "program": "our DFT code", "energy_above_hull_meV_per_atom": 49, "magnetic_order": "none"}, "notes_on_the_results": {"notes": ["VASP then ran HSE06 on six of the defect's structures and on the perfect cell, with the atoms held. Those are the states that were stable in r²SCAN or might become so, with any other spin that lay lowest in PBEsol but that neither of the two could hold, and the hybrid hasn't tested any other charge. The valence-band top is the perfect cell's highest level, moved by r²SCAN's step from its k-point to the true top, and the gap of 2.6 eV is HSE06's by our DFT code. These values leave out spin–orbit coupling, which narrows the ground state's gap by 0.05 eV.", "As the Fermi level rises through the gap, the defect's charge goes from +1 to 0, then −1. (+1/0) lies 0.01 eV above the valence-band top and 2.59 eV below the conduction-band bottom. (0/−1) lies 0.51 eV above the valence-band top and 2.09 eV below the conduction-band bottom.", "Counting from the valence-band top, the study from r²SCAN's energies, in the same gap, has (+3/0) at 0.04 eV; (0/−1) at 1.05 eV. Not all of that study's levels are settled.", "At a charge of −1, with two unpaired electrons and 84% of the atoms' spin on one Ni, it has 3 S at 2.24 to 2.28 Å and 1 Te at 2.62 Å, where Al had 3 S at 2.27 Å and 1 Te at 2.59 Å. At a charge of 0, with three unpaired electrons and 62% of the atoms' spin on one Ni, it has 3 S at 2.23 Å and 1 Te at 2.56 Å, where Al had 3 S at 2.27 Å and 1 Te at 2.59 Å. At a charge of +1, with two unpaired electrons and 58% of the atoms' spin on one Ni, it has 3 S at 2.21 Å and 1 Te at 2.56 Å, where Al had 3 S at 2.27 Å and 1 Te at 2.59 Å.", "In HSE06 some of the charge is in a band at a charge of +2, so that state is left out.", "The level (+1/0) lies so near the valence-band top that the charge +1 may not be stable. HSE06 often makes so wide a gap too narrow, by a few tenths of an eV or, in the widest, by over 2 eV, so levels may lie further from one edge or both than is given, and one just inside the true gap may be missed."]}, "run_times": {"this_property": ["Our DFT code, r²SCAN single point (8 atoms, 60 k-points): 9 s on 4 vCPUs (AMD EPYC).", "Our DFT code, HSE06 single point with band energies (8 atoms, 60 k-points, bands at 3 k-points): 64 s on 16 vCPUs (AMD EPYC).", "Our DFT code, r²SCAN single point with band energies (8 atoms, 5×5×5 k-mesh, bands at 4 k-points): 18 s on 4 vCPUs (AMD EPYC).", "Our DFT code, r²SCAN DFPT Γ-point phonons, permittivity and Born charges with their ground state (8 atoms, 96 k-points, further k-points of its own for the field's response): 30 s on 16 vCPUs (AMD EPYC).", "pydefect, finite-size charge corrections, 44 runs: 2 to 3 s each on 4 vCPUs (AMD EPYC), summing to 1.7 min.", "Its runs, timed or not, include those on the perfect crystal, and the semilocal search for the defect's structures."]}}